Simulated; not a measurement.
{"series": "recombinative desorption, as the site changes (reaction: Cl* + H* → HCl(g); crystal: Si; face: (001)-2×1; cover of the other sites: none; a guest atom: with one Sn atom just under the site)", "what_changes": "the site", "about": "These values are gathered from the members' own records, and the series may have further members that aren't given here. A pair of members is compared in the methods that have both. The methods disagree on it if two put it in opposite orders, each by more than any stated margin, and it's otherwise too close to tell if one is within that margin. Signs are counted likewise. A percentage is null where the mean size is within the margin. Agreement between methods doesn't show that they're right.", "quantities": [{"quantity": "the reaction energy, in eV", "methods_and_checks": ["Plane-wave PAW DFT on slabs in the DFT code, with no zero-point terms. A learned potential proposed the structures, r²SCAN+rVV10 converged them, and any other method is a single point on those. This sort of step missed our check against measurements. Against 6 measured barriers to the desorption of H₂ from Si, Ge and diamond, and of HCl and HBr from Ge, with zero-point terms added and the lowest of our mechanisms for each, r²SCAN+rVV10 was off by 0.33 eV on average (15% of their mean size), and too high in 4. On the same structures the error was 0.34 eV (15%) in HSE06-D3(BJ), 0.43 eV (19%) in rev-vdW-DF2, 0.49 eV (21%) in RPBE. Of 8 differences over 0.3 eV between those cases, r²SCAN+rVV10 had the right sign in 8, and was off by 0.63 eV (39%) on average. Most of the references rest on desorption peaks with an assumed prefactor, and are uncertain by about 15%. The largest misses, on diamond, are each for one mechanism. RPBE has no dispersion term, so can put a state that dispersion binds, as it does a large adsorbed molecule, far too high. The methods' agreement is therefore also counted without it."], "members": [{"member": "at neighbouring atoms of two dimers in one row (Si–Cl and Si–H)", "r²SCAN+rVV10": 2.65, "HSE06-D3(BJ)": 2.53, "rev-vdW-DF2": 2.19, "RPBE": 1.86}, {"member": "at the two atoms of one dimer (Si–Cl and Si–H)", "note": "Its own record lists a doubt.", "r²SCAN+rVV10": 2.87, "HSE06-D3(BJ)": 2.79, "rev-vdW-DF2": 2.59, "RPBE": 2.28}], "agreement": {"margin": 0.03, "all methods but RPBE": {"on_each_member's_sign": {"agree": 2, "disagree": 0}, "on_each_pair's_order": {"agree": 1, "disagree": 0}}, "all methods": {"on_each_member's_sign": {"agree": 2, "disagree": 0}, "on_each_pair's_order": {"agree": 1, "disagree": 0}}, "HSE06-D3(BJ) against r²SCAN+rVV10": {"on_each_member's_sign": {"agree": 2, "disagree": 0}, "on_each_pair's_order": {"agree": 1, "disagree": 0}, "mean_difference": -0.1, "mean_absolute_difference_as_percent_of_the_mean_size": 3.6, "mean_absolute_difference_in_changes_between_members_as_percent_of_their_mean_size": 18.2}, "rev-vdW-DF2 against r²SCAN+rVV10": {"on_each_member's_sign": {"agree": 2, "disagree": 0}, "on_each_pair's_order": {"agree": 1, "disagree": 0}, "mean_difference": -0.37, "mean_absolute_difference_as_percent_of_the_mean_size": 13.4, "mean_absolute_difference_in_changes_between_members_as_percent_of_their_mean_size": 81.8}, "RPBE against r²SCAN+rVV10": {"on_each_member's_sign": {"agree": 2, "disagree": 0}, "on_each_pair's_order": {"agree": 1, "disagree": 0}, "mean_difference": -0.69, "mean_absolute_difference_as_percent_of_the_mean_size": 25.0, "mean_absolute_difference_in_changes_between_members_as_percent_of_their_mean_size": 90.9}}}]}